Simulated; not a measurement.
{"formula": "NiPt2B", "space_group": "Pnma", "property": "magnetic ground state among collinear orders", "method": {"name": "r²SCAN", "program": "dft", "known_error": "On metals of V to Ni other than oxides and halides in our tests, it told rightly whether a magnet has a net moment or is an antiferromagnet in 82 of 96, made strong magnets' net moments 14% too large on average, and gave moments to 13 of 22 that have no magnetic order. Its competing phases and elements may have used any of our builds. Put on one zero, their energies agreed within 0.13 meV per atom in nine of ten, but about one magnetic run in fifty ended in another state."}, "notes": ["The moments are spins alone, and a site's is that within a sphere whose radius is about 0.4 of its atom's shortest bond.", "The values with spin–orbit coupling rest on a further run, with no atom moved and the spins started along c. All the others leave it out.", "Moments that are too large can reverse the polarisation's sign, as they do in iron.", "In our tests r²SCAN made most magnetic metals' net moments too large, a few by over half. A weak moment can be several times too large, and even a large one may not be real."], "caution": "Some of these results are doubtful; see the notes after them.", "values": {"magnetic_order": "ferromagnetic", "kind_of_order_is_decided_in_this_method": false, "net_moment_μB_per_formula_unit": 0.55, "magnetisation_T": 0.13, "site_moments_μB": {"Ni": 0.46, "Pt": 0.06}, "spin_polarisation_at_fermi_level_percent": -45, "with_spin_orbit": {"sizes_of_spin_moments_μB": {"Ni": 0.23}, "net_spin_moment_μB_per_formula_unit": 0.26}, "without_it_on_the_same_k_points": {"sizes_of_spin_moments_μB": {"Ni": 0.31}, "net_spin_moment_μB_per_formula_unit": 0.36}, "list_of_orders": [{"order": "parallel spins", "energy_meV_per_magnetic_atom": 0}, {"order": "spins opposed in half of the Ni–Ni pairs at 2.72 Å, half at 4.25 Å and none at 5.05 Å", "energy_meV_per_magnetic_atom": 2.3}, {"order": "spins opposed in half of the Ni–Ni pairs at 2.72 Å, half at 4.25 Å and all at 5.05 Å", "energy_meV_per_magnetic_atom": 2.6}, {"order": "spins opposed in none of the Ni–Ni pairs at 2.72 Å, half at 4.25 Å and half at 5.05 Å", "energy_meV_per_magnetic_atom": 3.3}, {"order": "spins opposed in all of the Ni–Ni pairs at 2.72 Å, all at 4.25 Å and none at 5.05 Å (0.3 μB on Ni)", "energy_meV_per_magnetic_atom": 7.1}]}, "structure": {"cell": {"a": 5.413, "b": 5.448, "c": 6.634}, "sites": [["Ni", "4c", 0.0034, 0.25, 0.0034], ["Pt", "8d", 0.1405, -0.0004, 0.3206], ["B", "4c", 0.1563, 0.25, 0.5966]], "relaxed_in": "r²SCAN", "starting_structure": "a calculated one from the Alexandria database"}, "ground_state": {"method": "r²SCAN", "program": "dft", "energy_above_hull_meV_per_atom": 41}, "notes_on_the_results": {"notes": ["By their coarse meshes of k-points, the list's energies can be several meV off.", "The polarisation is averaged over about 0.1 eV, and is negative since it favours the minority spin.", "The magnetic order is undecided, since the lowest states are too close to rank with confidence. One of them has opposed spins and no net moment, and the values are for another. DFT often gives a metal weak moments that the real one lacks, so this one's may not be real.", "This is the lowest state found from 16 collinear starts. The list's distances and energies, per Ni, are from rougher runs with fewer k-points, on the structure relaxed from parallel spins. With the two compared states relaxed and with the full k-points, the best other state (spins opposed in none of the pairs at 2.72 Å, half at 4.25 Å and half at 5.05 Å) lies 3.0 meV per Ni higher. The list leaves out further states, from +3.4 up.", "Its states at the Fermi level have no value with spin–orbit coupling, since the ground state and the further runs with it and without it don't all have the same net moment, which may or may not be the coupling's doing."]}}